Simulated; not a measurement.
{"formula": "CoCr2O4", "space_group": "Fd-3m", "property": "Bader charges", "method": {"name": "r²SCAN+U (U = 2.3 eV on Co and 1 eV on Cr), with Bader's analysis of the density", "program": "our DFT code", "known_error": "In our tests on over 100 crystals, our DFT code's and VASP's mean charges of an element differed by 0.01 e in the median, and by about 0.3 e at most, in perchlorates, where our DFT code's match a calculation with all the electrons."}, "notes": ["A Bader charge is not an oxidation state: in a salt it's usually smaller, and in an alloy it also counts how the atoms share the space.", "Our own script averages the atoms' charges, and gives any maximum of the density on a bond between two like atoms of a non-metal or metalloid to those atoms.", "The remaining notes are on the crystal's structure and ground state.", "In our tests on oxides, the gap in r²SCAN with a U missed measured ones by 0.5 eV on average, and was about as often too wide as too narrow.", "r²SCAN+U can choose the wrong magnetic order, or give one to a crystal that really has none."], "values": {"mean_charges_e": {"Co": 1.37, "Cr": 1.85, "O": -1.27}, "mean_basin_volumes_Å3": {"Co": 11.2, "Cr": 7.6, "O": 11.6}}, "structure": {"origin_choice": 2, "cell": {"a": 8.351}, "sites": [["Co", "8a", 0.125, 0.125, 0.125], ["Cr", "16d", 0.5, 0.5, 0.5], ["O", "32e", 0.2619, 0.2619, 0.2619]], "relaxed_in": "r²SCAN+U (U = 2.3 eV on Co and 1 eV on Cr)", "starting_structure": "a measured one from the Crystallography Open Database"}, "ground_state": {"method": "r²SCAN+U", "program": "our DFT code", "energy_above_hull_meV_per_atom": 0, "magnetic_order": "ferrimagnetic"}, "run_times": {"this_property": ["Our DFT code, r²SCAN+U single point with Bader charges (14 atoms, 7×7×7 k-mesh, spin-polarised): 25 s on 4 vCPUs (AMD EPYC)."]}}